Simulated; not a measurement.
{"material": "amorphous SiO₂/largely crystalline HfO₂ with an oxide layer of 75% Ge and 25% Be", "family": "dipole layers between amorphous silica and largely crystalline hafnia", "design": {"dopant": "Ge", "codopant": "Be", "share": 25}, "added_cations_1e14_per_cm2": {"Be": 1.81, "Ge": 5.44}, "method": "Learned potentials made this structure. NEP89 quenched the two films, and PET-MAD relaxed them, and then, with every mass set to 25 u, melted the middle of the stack at 5000 K, held it at 3200 K for 4.5 ps, cooled it to 1400 K in 9 ps and then to 100 K, and relaxed it. r²SCAN at 500 eV (PAW, Γ point, dipole correction) then relaxed it for up to 12 steps, towards 0.12 eV/Å. Atoms tagged 0 stayed where the potentials put them, and those tagged 2 moved as one body. The undoped stacks' and crystalline oxides' values were calculated beforehand in the DFT code, with the same PAW files. A threshold shift is the vacuum step of a blank, which is the same stack with a layer of HfO₂, less this stack's.", "check_against_measurements": "This method missed its check: for six elements, differences between mean shifts were 0.32 V off, where 0.25 was allowed and predicting no change gives 0.44. That supports a large change's direction, and not its size. The other quantities are unchecked. No measured shift was compared for Be. No measured shift was compared for Ge.", "limits": "There is no silicon channel, gate metal or fixed charge, and the layer was put at the interface by hand. The potentials have no explicit long-range electrostatics. PET-MAD's energies favour large dipoles more than r²SCAN's do, so it probably exaggerates differences between layers. The slab's free faces can set its gap. The melt's height is fixed by an assumed volume for each oxide, which the added thickness mostly repeats.", "note": "This is one small glass. Its step scatters from glass to glass by 0.6 to 1.2 V, depending on the layer, so only the mean of many is a prediction. A state's shares are as the DFT code divides it among the atoms, and another division would give other shares.", "zero_of_the_shifts": "The blank only adds HfO₂ to HfO₂, which should shift nothing, yet its vacuum step lies 0.26 ± 0.05 V from that of the stack with no layer, for an unknown cause. So the zero of these shifts is unsure by about that much, and those from the blank were mostly more negative than the measured ones. This layer's mean shift is negative from the blank and positive from the stack with no layer, so the calculation doesn't show which way it moves a threshold.", "threshold_shift_of_all_cells_V": {"mean": -0.013, "standard_error": 0.083, "cells": 125, "mean_from_the_stack_with_no_layer": 0.26}, "r2SCAN": {"vacuum_step_hafnia_less_silica_eV": -0.937, "slab_gap_eV": 3.701, "highest_filled_state_shares": {"O": 0.96, "Si": 0.0, "Hf": 0.04, "Ge": 0.0, "Be": 0.0}, "lowest_empty_state_shares": {"O": 0.59, "Si": 0.01, "Hf": 0.13, "Ge": 0.26, "Be": 0.01}, "threshold_shift_V": 0.39, "largest_force_left_eV_per_angstrom": 0.097, "dopants": {"Be": {"effective_coordination_number": 3.88, "oxygen_bond_angstrom": 1.633, "share_of_its_oxygens_on_Si": 0.12, "share_of_its_oxygens_on_Hf": 0.88}, "Ge": {"effective_coordination_number": 4.06, "oxygen_bond_angstrom": 1.778, "share_of_its_oxygens_on_Si": 0.24, "share_of_its_oxygens_on_Hf": 0.62}}, "Si_O_Si_bridges": 44, "oxygens_on_one_Si": 8, "O_O_bonds": 0}, "structure_from_the_learned_potentials": {"cell_angstrom": [10.5, 10.5, 29.0], "elements": "O O Si Si O O O O O Si O O O Si Si Si O O Si O Si O O Si O Si O Si O O O O O O O Si Si O Si O Si Si Si O O O Si Si O Si O O O O Si O O Si O O O O O O Si O O O O O Si O Hf O O O O Hf Hf Hf O O O O O Hf O Hf O Hf O O O O Hf Hf O O Hf O O O Hf Hf Hf O O O O Hf O O Hf O O Hf Hf O O O O O O O O Hf O Hf O O O O Hf O O O Hf Hf O Hf O O Hf O O O O O Ge O O Be Ge Ge O O O O O Be Ge O Ge O Ge O", "tags": "0101110001010011111010110011101101100000001000010100000110111011010100112212122211112121211122221212111212221122211211221221111211121221222112121111111111111111111111", "positions_angstrom": [[4.548, 9.423, 6.405], [9.879, 3.477, 9.449], [1.286, 8.733, 9.014], [0.792, 2.724, 9.759], [3.685, 5.983, 15.702], [3.42, 0.502, 10.382], [8.358, 1.677, 8.576], [8.595, 7.397, 7.869], [8.01, 4.345, 7.681], [4.247, 6.488, 10.388], [7.079, 8.586, 5.916], [1.063, 1.729, 11.034], [4.397, 6.359, 8.792], [4.321, 5.8, 7.296], [5.781, 8.324, 12.255], [3.517, 10.183, 13.54], [9.061, 8.712, 10.342], [8.439, 6.077, 12.694], [9.102, 5.259, 11.48], [0.946, 1.65, 8.558], [9.334, 7.396, 9.355], [2.76, 8.645, 8.327], [5.906, 1.321, 9.802], [4.037, 4.094, 12.076], [8.089, 6.135, 5.689], [7.242, 4.876, 6.336], [7.163, 9.134, 12.044], [4.339, 1.738, 9.903], [4.664, 9.323, 12.831], [6.336, 0.711, 5.434], [5.104, 7.768, 10.879], [2.623, 6.48, 10.667], [6.229, 2.314, 7.473], [6.089, 7.12, 13.303], [9.647, 4.142, 15.41], [0.662, 1.818, 6.947], [0.393, 9.435, 6.34], [3.767, 2.085, 8.407], [6.037, 2.273, 5.875], [2.039, 2.406, 6.371], [8.977, 3.139, 8.144], [6.831, 1.205, 8.473], [1.971, 0.355, 11.083], [0.237, 0.528, 6.041], [6.647, 10.227, 7.852], [4.456, 2.57, 5.734], [3.451, 2.866, 6.99], [8.636, 9.671, 11.613], [1.895, 8.942, 5.898], [1.704, 5.173, 11.04], [9.952, 2.892, 6.862], [6.951, 3.549, 5.364], [3.434, 4.455, 7.272], [9.718, 8.455, 5.746], [8.378, 7.651, 6.281], [4.187, 2.806, 11.11], [1.759, 4.033, 9.853], [3.227, 8.516, 6.753], [8.487, 0.747, 11.175], [0.217, 5.421, 11.57], [2.208, 10.492, 12.64], [3.613, 6.975, 6.425], [2.482, 4.474, 12.273], [4.457, 3.978, 13.656], [6.135, 9.835, 6.355], [8.738, 6.075, 10.104], [0.512, 7.299, 9.191], [9.681, 9.692, 12.926], [0.296, 9.447, 7.953], [5.799, 5.492, 6.73], [7.47, 6.491, 13.916], [1.287, 9.579, 10.38], [1.501, 0.102, 22.107], [5.336, 8.856, 21.627], [6.636, 1.558, 18.11], [0.132, 0.106, 23.579], [9.227, 6.844, 19.739], [9.338, 1.852, 23.207], [1.5, 7.102, 22.105], [9.338, 8.85, 23.209], [2.084, 4.287, 15.445], [8.597, 3.717, 11.629], [2.152, 9.623, 17.396], [7.704, 9.012, 17.707], [5.381, 7.105, 23.585], [2.322, 2.016, 19.487], [8.192, 0.102, 23.635], [2.444, 8.699, 19.212], [2.613, 1.852, 21.823], [0.302, 5.431, 19.518], [1.444, 3.703, 20.017], [7.208, 2.444, 15.397], [0.133, 7.105, 23.58], [8.192, 3.602, 23.634], [4.085, 8.85, 23.21], [6.749, 7.102, 22.112], [1.457, 1.828, 17.727], [0.085, 5.358, 21.622], [0.054, 0.256, 17.492], [7.861, 1.852, 21.823], [10.273, 8.819, 18.195], [4.646, 0.406, 16.77], [5.509, 3.35, 17.96], [1.5, 3.602, 22.106], [9.342, 7.813, 16.408], [8.192, 7.101, 23.636], [5.381, 0.104, 23.584], [7.861, 5.353, 21.822], [9.188, 1.808, 13.646], [6.059, 10.101, 18.008], [7.863, 8.851, 21.823], [5.381, 3.604, 23.586], [4.085, 5.351, 23.212], [1.51, 7.101, 19.99], [9.224, 4.201, 19.368], [4.085, 1.851, 23.212], [0.608, 3.088, 16.193], [4.457, 8.996, 19.139], [0.086, 8.856, 21.623], [5.335, 5.357, 21.628], [1.83, 0.04, 19.916], [0.132, 3.603, 23.578], [2.94, 3.603, 23.634], [4.168, 1.022, 14.113], [2.846, 6.97, 17.78], [8.376, 2.376, 18.89], [6.738, 10.003, 19.925], [6.75, 0.101, 22.112], [9.265, 0.464, 19.175], [5.504, 5.607, 17.998], [0.964, 4.881, 17.622], [2.94, 0.102, 23.634], [8.644, 8.853, 19.544], [0.085, 1.857, 21.621], [2.614, 8.852, 21.819], [4.058, 2.594, 18.994], [9.337, 5.352, 23.208], [6.749, 3.602, 22.112], [5.334, 1.857, 21.628], [5.508, 2.406, 14.41], [8.232, 7.583, 14.808], [2.94, 7.102, 23.633], [7.624, 5.638, 19.007], [2.613, 5.352, 21.821], [4.686, 3.471, 16.109], [6.733, 7.398, 19.932], [6.759, 3.722, 19.751], [9.616, 9.924, 15.784], [1.862, 5.91, 16.427], [9.514, 2.102, 17.259], [6.517, 2.206, 12.714], [3.716, 4.409, 15.197], [9.946, 0.362, 14.272], [7.966, 3.976, 15.739], [4.838, 5.249, 11.266], [8.432, 6.362, 17.347], [0.704, 1.254, 15.232], [7.521, 3.975, 17.461], [4.956, 8.373, 16.662], [5.67, 8.648, 20.128], [4.49, 6.714, 17.116], [2.936, 9.31, 14.795], [8.171, 2.128, 12.24], [7.05, 5.167, 14.8], [3.578, 9.612, 16.36], [0.642, 7.037, 15.918]]}, "structure_after_r2SCAN": {"cell_angstrom": [10.5, 10.5, 29.0], "elements": "O O Si Si O O O O O Si O O O Si Si Si O O Si O Si O O Si O Si O Si O O O O O O O Si Si O Si O Si Si Si O O O Si Si O Si O O O O Si O O Si O O O O O O Si O O O O O Si O Hf O O O O Hf Hf Hf O O O O O Hf O Hf O Hf O O O O Hf Hf O O Hf O O O Hf Hf Hf O O O O Hf O O Hf O O Hf Hf O O O O O O O O Hf O Hf O O O O Hf O O O Hf Hf O Hf O O Hf O O O O O Ge O O Be Ge Ge O O O O O Be Ge O Ge O Ge O", "tags": "0101110001010011111010110011101101100000001000010100000110111011010100112212122211112121211122221212111212221122211211221221111211121221222112121111111111111111111111", "positions_angstrom": [[4.548, 9.423, 6.405], [9.899, 3.475, 9.435], [1.286, 8.733, 9.014], [0.806, 2.718, 9.762], [3.778, 5.824, 15.598], [3.413, 0.441, 10.321], [8.358, 1.677, 8.576], [8.595, 7.397, 7.869], [8.01, 4.345, 7.681], [4.283, 6.432, 10.388], [7.079, 8.586, 5.916], [1.085, 1.714, 11.027], [4.397, 6.359, 8.792], [4.321, 5.8, 7.296], [5.829, 8.234, 12.25], [3.554, 10.098, 13.48], [9.047, 8.636, 10.324], [8.426, 6.023, 12.617], [9.142, 5.195, 11.449], [0.946, 1.65, 8.558], [9.342, 7.344, 9.342], [2.76, 8.645, 8.327], [5.907, 1.314, 9.796], [4.058, 4.026, 12.056], [8.089, 6.135, 5.689], [7.242, 4.876, 6.336], [7.203, 9.065, 12.078], [4.332, 1.693, 9.89], [4.669, 9.225, 12.74], [6.336, 0.711, 5.434], [5.212, 7.66, 10.859], [2.664, 6.464, 10.694], [6.229, 2.314, 7.473], [6.102, 7.033, 13.313], [9.742, 3.97, 15.345], [0.662, 1.818, 6.947], [0.393, 9.435, 6.34], [3.767, 2.085, 8.407], [6.037, 2.273, 5.875], [2.039, 2.406, 6.371], [8.977, 3.139, 8.144], [6.831, 1.205, 8.473], [1.981, 0.333, 11.064], [0.237, 0.528, 6.041], [6.647, 10.227, 7.852], [4.456, 2.57, 5.734], [3.451, 2.866, 6.99], [8.664, 9.589, 11.598], [1.895, 8.942, 5.898], [1.738, 5.161, 11.063], [9.952, 2.892, 6.862], [6.951, 3.549, 5.364], [3.434, 4.455, 7.272], [9.718, 8.455, 5.746], [8.378, 7.651, 6.281], [4.152, 2.711, 11.128], [1.778, 4.022, 9.874], [3.227, 8.516, 6.753], [8.526, 0.657, 11.135], [0.25, 5.407, 11.584], [2.239, 10.46, 12.61], [3.613, 6.975, 6.425], [2.522, 4.46, 12.289], [4.529, 3.873, 13.607], [6.135, 9.835, 6.355], [8.789, 5.99, 10.057], [0.512, 7.299, 9.191], [9.742, 9.584, 12.871], [0.296, 9.447, 7.953], [5.799, 5.492, 6.73], [7.495, 6.381, 13.88], [1.263, 9.565, 10.382], [1.6, -0.092, 21.983], [5.435, 8.662, 21.504], [6.759, 1.376, 18.01], [0.232, -0.088, 23.456], [9.329, 6.66, 19.646], [9.437, 1.658, 23.083], [1.6, 6.908, 21.982], [9.437, 8.656, 23.086], [2.18, 4.127, 15.342], [8.689, 3.641, 11.634], [2.27, 9.452, 17.316], [7.817, 8.818, 17.598], [5.48, 6.911, 23.462], [2.436, 1.825, 19.38], [8.292, -0.092, 23.512], [2.552, 8.505, 19.115], [2.712, 1.658, 21.7], [0.407, 5.238, 19.406], [1.556, 3.51, 19.895], [7.295, 2.296, 15.318], [0.233, 6.911, 23.457], [8.292, 3.409, 23.51], [4.185, 8.657, 23.087], [6.849, 6.908, 21.988], [1.575, 1.65, 17.622], [0.185, 5.164, 21.499], [0.165, 0.089, 17.417], [7.96, 1.658, 21.7], [10.381, 8.636, 18.095], [4.766, 0.231, 16.666], [5.623, 3.16, 17.877], [1.6, 3.408, 21.982], [9.438, 7.648, 16.33], [8.292, 6.907, 23.513], [5.481, -0.09, 23.461], [7.961, 5.159, 21.699], [9.272, 1.689, 13.594], [6.187, 9.926, 17.894], [7.963, 8.658, 21.7], [5.481, 3.41, 23.462], [4.184, 5.158, 23.088], [1.613, 6.905, 19.876], [9.327, 4.017, 19.272], [4.185, 1.657, 23.089], [0.719, 2.919, 16.108], [4.564, 8.813, 19.027], [0.186, 8.663, 21.5], [5.434, 5.163, 21.505], [1.922, -0.149, 19.8], [0.232, 3.41, 23.455], [3.04, 3.409, 23.51], [4.248, 0.917, 14.039], [2.954, 6.793, 17.68], [8.487, 2.184, 18.816], [6.832, 9.816, 19.814], [6.85, -0.093, 21.989], [9.362, 0.27, 19.09], [5.611, 5.433, 17.899], [1.078, 4.721, 17.521], [3.04, -0.092, 23.511], [8.754, 8.659, 19.452], [0.185, 1.663, 21.498], [2.714, 8.659, 21.696], [4.177, 2.377, 18.896], [9.436, 5.158, 23.084], [6.848, 3.409, 21.988], [5.434, 1.664, 21.504], [5.587, 2.295, 14.348], [8.272, 7.459, 14.767], [3.039, 6.908, 23.51], [7.729, 5.45, 18.912], [2.712, 5.159, 21.698], [4.765, 3.322, 16.04], [6.836, 7.221, 19.814], [6.857, 3.533, 19.658], [9.704, 9.783, 15.718], [1.959, 5.748, 16.314], [9.635, 1.935, 17.2], [6.586, 2.134, 12.639], [3.805, 4.257, 15.117], [10.023, 0.236, 14.215], [8.06, 3.832, 15.665], [4.86, 5.145, 11.2], [8.577, 6.168, 17.263], [0.804, 1.101, 15.138], [7.625, 3.804, 17.384], [5.045, 8.19, 16.537], [5.782, 8.475, 20.006], [4.595, 6.534, 17.013], [2.993, 9.197, 14.718], [8.247, 2.041, 12.207], [7.129, 5.024, 14.734], [3.686, 9.443, 16.27], [0.742, 6.876, 15.809]]}, "run_times": ["melt and quench of 2 cells with the learned potential PET-MAD, 64 runs (166 atoms): 2,776 to 7,722 s each on 4 vCPUs (AMD EPYC, Intel Xeon).", "r²SCAN relaxation, 128 runs (166 atoms): 108 to 814 s each on 16 vCPUs (AMD EPYC, Intel Xeon).", "HSE06 single point, 4 runs (166 atoms): 473 to 689 s each on 16 vCPUs (AMD EPYC)."]}